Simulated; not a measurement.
{"material": "amorphous SiO₂/largely crystalline HfO₂ with an oxide layer of 75% P and 25% Nb", "family": "dipole layers between amorphous silica and largely crystalline hafnia", "design": {"dopant": "Nb", "codopant": "P", "share": 75}, "added_cations_1e14_per_cm2": {"Nb": 1.81, "P": 5.44}, "method": "Learned potentials made this structure. NEP89 quenched the two films, and PET-MAD relaxed them, and then, with every mass set to 25 u, melted the middle of the stack at 5000 K, held it at 3200 K for 4.5 ps, cooled it to 1400 K in 9 ps and then to 100 K, and relaxed it. r²SCAN at 500 eV (PAW, Γ point, dipole correction) then relaxed it for up to 12 steps, towards 0.12 eV/Å. Atoms tagged 0 stayed where the potentials put them, and those tagged 2 moved as one body. The undoped stacks' and crystalline oxides' values were calculated beforehand in the DFT code, with the same PAW files. A threshold shift is the vacuum step of a blank, which is the same stack with a layer of HfO₂, less this stack's. Each film's order is measured by the strongest Bragg peak of its outermost 12 cations, which is 1 in a perfect crystal. With only that many atoms, even a glass has a sizeable peak by chance. They are mostly atoms that are held during the melt, so either film can be less ordered nearer the layer. A cell counts only if a chain of bonds to oxygen joins the silica to the hafnia. By our own rule, a bond is within 1.25 times the sum of two covalent radii, or 3.1 Å for Ag, Cd, Hg, Tl, Pb, Bi and Po. This test wasn't applied to the blank's cells, or to those of the check against measurements. In trials with P alone, no chain of bonds joined the silica to the hafnia in 3 of 16 cells. The shift of such a cell is that of two separate faces with the oxide between them, and not of a bonded gate stack.", "check_against_measurements": "This method missed its check: for six elements, differences between mean shifts were 0.32 V off, where 0.25 was allowed and predicting no change gives 0.44. That supports a large change's direction, and not its size. The other quantities are unchecked. No measured shift was compared for Nb. No measured shift was compared for P.", "limits": "There is no silicon channel, gate metal or fixed charge, and the layer was put at the interface by hand. The potentials have no explicit long-range electrostatics. PET-MAD's energies favour large dipoles more than r²SCAN's do, so it probably exaggerates differences between layers. The slab's free faces can set its gap. The melt's height is fixed by an assumed volume for each oxide, which the added thickness mostly repeats.", "zero_of_the_shifts": "The blank only adds HfO₂ to HfO₂, which should shift nothing, yet its vacuum step lies 0.26 ± 0.05 V from that of the stack with no layer, for an unknown cause. So the zero of these shifts is unsure by about that much, and those from the blank were mostly more negative than the measured ones.", "threshold_shift_of_all_cells_V": {"mean": -0.595, "standard_error": 0.086, "cells": 114, "mean_from_the_stack_with_no_layer": -0.318}, "r2SCAN": {"vacuum_step_hafnia_less_silica_eV": -1.528, "slab_gap_eV": 3.26, "highest_filled_state_shares": {"Si": 0.03, "O": 0.95, "Hf": 0.01, "P": 0.0, "Nb": 0.0}, "lowest_empty_state_shares": {"Si": 0.0, "O": 0.31, "Hf": 0.06, "P": 0.01, "Nb": 0.62}, "threshold_shift_V": -0.088, "largest_force_left_eV_per_angstrom": 0.079, "dopants": {"Nb": {"effective_coordination_number": 4.54, "oxygen_bond_angstrom": 1.923, "share_of_its_oxygens_on_Si": 0.0, "share_of_its_oxygens_on_Hf": 0.8}, "P": {"effective_coordination_number": 3.91, "oxygen_bond_angstrom": 1.535, "share_of_its_oxygens_on_Si": 0.09, "share_of_its_oxygens_on_Hf": 0.68}}, "strongest_Bragg_peak_of_the_outermost": {"Hf": 1.0, "Si": 0.68}, "fewest_bonds_to_cut_to_part_the_films": 4, "Si_O_Si_bridges": 46, "oxygens_on_one_Si": 4, "O_O_bonds": 0}, "structure_from_the_learned_potentials": {"cell_angstrom": [10.5, 10.5, 30.0], "elements": "Si O Si O O O O O O Si O O O O Si Si O Si O Si O O O O Si O Si Si O O Si O O Si Si Si O O O Si O Si O O O Si Si Si Si O O O O O O O O O O O Si Si O O Si O O Si O O O O Hf O O O O O O O O O O O Hf Hf Hf O Hf O O O O O Hf Hf O O Hf O Hf O O O Hf O O O O Hf Hf O O Hf O O O O Hf Hf O O Hf Hf O O Hf O O Hf O O O Hf Hf O O O Hf O Hf O Hf O P O O O O O P O O O O O O O Nb P P O O P P Nb O O O O O O", "tags": "1110101011001010111000011000011000001001101011011110011011100010000111001111212221121112122211122121222212112221222121112112111221111221122122221111111111111111111111111111", "positions_angstrom": [[4.298, 9.547, 11.58], [0.083, 1.055, 10.497], [1.958, 8.178, 13.074], [9.895, 1.526, 6.115], [7.558, 3.238, 9.973], [2.95, 8.216, 5.393], [3.294, 9.035, 12.735], [3.954, 6.67, 8.818], [8.874, 2.405, 12.055], [10.158, 1.422, 12.092], [7.539, 0.433, 5.347], [5.524, 9.154, 5.318], [1.316, 7.634, 11.699], [8.316, 4.594, 7.759], [6.902, 8.676, 10.673], [4.426, 3.384, 8.641], [3.578, 2.737, 12.513], [7.238, 4.431, 8.919], [1.957, 2.762, 10.348], [0.412, 2.685, 6.658], [1.203, 8.597, 7.304], [1.874, 0.763, 8.283], [1.94, 2.366, 6.242], [7.426, 5.8, 9.74], [8.235, 6.056, 11.112], [10.326, 4.081, 6.093], [7.068, 9.426, 5.788], [8.041, 10.284, 8.388], [0.317, 2.795, 8.287], [6.042, 8.022, 9.47], [2.107, 3.072, 11.941], [9.375, 7.399, 7.339], [2.1, 6.208, 6.887], [9.219, 7.242, 5.721], [4.06, 9.236, 6.048], [2.875, 1.327, 7.093], [0.915, 2.311, 12.674], [3.12, 4.274, 8.313], [8.546, 5.795, 5.396], [7.605, 3.257, 11.6], [5.842, 9.11, 11.815], [1.636, 7.568, 6.115], [7.885, 7.616, 11.417], [5.764, 4.244, 8.288], [7.75, 4.826, 12.088], [4.784, 2.193, 11.574], [8.265, 1.59, 6.224], [4.514, 8.156, 8.998], [0.571, 6.883, 10.492], [4.646, 2.954, 10.167], [7.674, 9.947, 9.944], [0.289, 7.352, 5.188], [3.415, 0.221, 6.049], [9.858, 5.945, 11.025], [3.729, 8.954, 10.174], [9.588, 9.929, 8.052], [6.244, 2.55, 12.17], [4.405, 0.643, 11.428], [9.892, 0.269, 13.161], [7.849, 1.303, 7.802], [10.303, 8.498, 8.102], [2.657, 5.803, 8.362], [1.531, 6.004, 9.524], [7.112, 9.356, 7.42], [8.732, 4.411, 6.215], [4.313, 8.902, 7.599], [8.168, 8.371, 5.187], [1.037, 1.783, 9.363], [1.05, 8.938, 14.118], [10.44, 8.088, 9.632], [4.19, 2.051, 7.738], [7.878, 3.098, 5.722], [10.142, 9.983, 15.026], [2.704, 5.462, 18.886], [0.6, 6.091, 21.101], [9.237, 1.432, 18.927], [0.745, 4.257, 24.812], [8.177, 3.334, 21.19], [4.247, 4.258, 24.812], [0.746, 9.507, 24.813], [9.498, 1.848, 22.803], [4.215, 0.91, 21.215], [2.812, 1.086, 15.284], [7.747, 9.506, 24.812], [7.764, 10.242, 19.406], [4.685, 4.962, 19.044], [5.556, 7.624, 20.678], [4.248, 9.506, 24.812], [2.386, 6.936, 20.48], [5.998, 9.824, 22.993], [5.995, 1.85, 22.803], [9.498, 9.823, 22.992], [10.135, 8.394, 16.611], [6.281, 1.053, 19.148], [2.061, 4.708, 17.032], [2.496, 8.356, 24.383], [4.244, 7.066, 24.75], [1.893, 1.245, 19.152], [9.498, 3.106, 24.385], [8.084, 5.812, 20.858], [4.247, 5.691, 23.282], [7.749, 4.257, 24.813], [7.749, 7.065, 24.753], [4.248, 1.816, 24.76], [9.653, 7.505, 20.638], [2.497, 4.575, 22.994], [3.807, 8.422, 20.373], [3.847, 5.749, 16.441], [9.498, 4.57, 22.99], [5.997, 3.106, 24.386], [9.498, 8.355, 24.384], [7.804, 0.749, 21.201], [0.747, 7.064, 24.757], [4.248, 0.444, 23.287], [2.491, 7.102, 22.799], [4.214, 5.929, 21.096], [0.748, 1.816, 24.758], [0.597, 3.257, 17.389], [1.735, 1.474, 17.078], [9.162, 2.586, 17.265], [2.499, 1.854, 22.804], [7.418, 8.53, 20.455], [9.776, 2.116, 20.773], [2.497, 3.108, 24.387], [0.721, 0.628, 21.166], [1.052, 8.515, 20.897], [2.522, 2.204, 20.758], [5.998, 4.574, 22.994], [5.998, 7.099, 22.801], [5.804, 2.053, 20.694], [9.721, 9.451, 19.568], [0.833, 3.271, 20.789], [3.185, 3.026, 17.003], [7.748, 0.441, 23.285], [0.747, 5.693, 23.283], [8.644, 4.146, 18.885], [5.677, 6.634, 19.03], [7.747, 1.815, 24.755], [0.749, 0.443, 23.286], [6.347, 4.15, 20.072], [7.749, 5.69, 23.283], [9.5, 7.099, 22.801], [5.997, 8.356, 24.383], [2.498, 9.827, 22.995], [4.723, 6.091, 15.225], [4.924, 7.474, 14.838], [7.24, 9.487, 17.53], [2.223, 6.74, 13.858], [0.602, 6.116, 16.916], [8.149, 9.738, 15.189], [0.122, 7.378, 17.626], [7.746, 1.242, 16.639], [10.374, 1.215, 16.065], [1.235, 10.089, 17.614], [4.066, 5.171, 13.995], [1.817, 4.516, 14.914], [1.328, 7.85, 18.564], [3.897, 0.68, 17.613], [4.424, 1.353, 16.091], [6.401, 3.978, 16.18], [7.872, 4.435, 20.157], [2.071, 4.698, 12.408], [9.538, 6.982, 18.674], [7.234, 10.336, 16.262], [2.503, 5.247, 13.801], [1.044, 9.881, 19.456], [5.821, 0.018, 15.659], [4.111, 3.228, 20.116], [7.913, 3.837, 16.176], [5.659, 2.853, 15.465], [5.833, 4.116, 17.572], [6.114, 5.316, 15.379]]}, "structure_after_r2SCAN": {"cell_angstrom": [10.5, 10.5, 30.0], "elements": "Si O Si O O O O O O Si O O O O Si Si O Si O Si O O O O Si O Si Si O O Si O O Si Si Si O O O Si O Si O O O Si Si Si Si O O O O O O O O O O O Si Si O O Si O O Si O O O O Hf O O O O O O O O O O O Hf Hf Hf O Hf O O O O O Hf Hf O O Hf O Hf O O O Hf O O O O Hf Hf O O Hf O O O O Hf Hf O O Hf Hf O O Hf O O Hf O O O Hf Hf O O O Hf O Hf O Hf O P O O O O O P O O O O O O O Nb P P O O P P Nb O O O O O O", "tags": "1110101011001010111000011000011000001001101011011110011011100010000111001111212221121112122211122121222212112221222121112112111221111221122122221111111111111111111111111111", "positions_angstrom": [[4.36, 9.555, 11.555], [0.063, 1.059, 10.424], [2.017, 8.187, 13.0], [9.895, 1.526, 6.115], [7.566, 3.222, 9.966], [2.95, 8.216, 5.393], [3.357, 9.034, 12.702], [3.954, 6.67, 8.818], [8.832, 2.304, 12.052], [10.166, 1.389, 12.015], [7.539, 0.433, 5.347], [5.524, 9.154, 5.318], [1.373, 7.675, 11.621], [8.316, 4.594, 7.759], [6.937, 8.648, 10.668], [4.426, 3.384, 8.641], [3.556, 2.699, 12.491], [7.242, 4.42, 8.92], [2.015, 2.696, 10.28], [0.412, 2.685, 6.658], [1.203, 8.597, 7.304], [1.874, 0.763, 8.283], [1.94, 2.366, 6.242], [7.455, 5.776, 9.757], [8.274, 6.031, 11.122], [10.326, 4.081, 6.093], [7.068, 9.426, 5.788], [8.041, 10.284, 8.388], [0.317, 2.795, 8.287], [6.068, 7.987, 9.469], [2.112, 3.052, 11.854], [9.375, 7.399, 7.339], [2.1, 6.208, 6.887], [9.219, 7.242, 5.721], [4.06, 9.236, 6.048], [2.875, 1.327, 7.093], [0.865, 2.379, 12.576], [3.12, 4.274, 8.313], [8.546, 5.795, 5.396], [7.622, 3.231, 11.593], [5.886, 9.09, 11.81], [1.636, 7.568, 6.115], [7.912, 7.588, 11.421], [5.764, 4.244, 8.288], [7.814, 4.789, 12.094], [4.794, 2.206, 11.562], [8.265, 1.59, 6.224], [4.543, 8.146, 8.988], [0.579, 6.89, 10.47], [4.649, 2.982, 10.17], [7.684, 9.93, 9.939], [0.289, 7.352, 5.188], [3.415, 0.221, 6.049], [9.898, 5.937, 11.043], [3.783, 8.978, 10.151], [9.588, 9.929, 8.052], [6.238, 2.585, 12.161], [4.476, 0.648, 11.409], [10.012, 0.134, 12.962], [7.849, 1.303, 7.802], [10.303, 8.498, 8.102], [2.657, 5.803, 8.362], [1.516, 6.007, 9.496], [7.112, 9.356, 7.42], [8.732, 4.411, 6.215], [4.313, 8.902, 7.599], [8.168, 8.371, 5.187], [1.038, 1.769, 9.327], [1.146, 8.918, 14.082], [10.409, 8.084, 9.63], [4.19, 2.051, 7.738], [7.878, 3.098, 5.722], [10.125, 9.87, 14.865], [2.598, 5.403, 18.431], [0.511, 6.016, 20.571], [9.196, 1.248, 18.401], [0.644, 4.18, 24.251], [7.976, 3.224, 20.752], [4.145, 4.181, 24.251], [0.644, 9.43, 24.251], [9.396, 1.771, 22.242], [4.137, 0.815, 20.656], [2.726, 1.125, 14.772], [7.645, 9.428, 24.25], [7.616, 10.165, 18.849], [4.609, 4.846, 18.41], [5.457, 7.494, 20.101], [4.146, 9.429, 24.251], [2.319, 6.85, 19.973], [5.896, 9.746, 22.431], [5.893, 1.773, 22.242], [9.396, 9.746, 22.43], [9.836, 8.151, 16.138], [6.19, 1.047, 18.58], [1.942, 4.576, 16.685], [2.394, 8.279, 23.822], [4.142, 6.989, 24.189], [1.896, 0.953, 18.589], [9.396, 3.029, 23.824], [7.969, 5.71, 20.355], [4.146, 5.614, 22.721], [7.647, 4.18, 24.252], [7.648, 6.988, 24.192], [4.146, 1.739, 24.198], [9.536, 7.406, 20.117], [2.395, 4.498, 22.433], [3.725, 8.315, 19.792], [3.947, 5.542, 16.232], [9.396, 4.493, 22.429], [5.896, 3.029, 23.825], [9.396, 8.278, 23.822], [7.688, 0.655, 20.638], [0.645, 6.987, 24.195], [4.147, 0.367, 22.726], [2.389, 7.025, 22.238], [4.128, 5.843, 20.562], [0.646, 1.738, 24.197], [0.568, 3.136, 17.049], [1.678, 1.397, 16.56], [9.11, 2.46, 16.754], [2.397, 1.776, 22.243], [7.275, 8.45, 19.902], [9.646, 2.073, 20.212], [2.395, 3.031, 23.826], [0.542, 0.522, 20.566], [0.936, 8.444, 20.286], [2.447, 2.035, 20.177], [5.896, 4.497, 22.433], [5.896, 7.022, 22.239], [5.713, 2.0, 20.15], [9.526, 9.274, 18.987], [0.769, 3.126, 20.184], [3.164, 2.944, 16.635], [7.646, 0.364, 22.724], [0.645, 5.616, 22.722], [8.605, 3.946, 18.503], [5.61, 6.501, 18.461], [7.645, 1.738, 24.193], [0.647, 0.366, 22.725], [6.223, 4.099, 19.558], [7.648, 5.613, 22.722], [9.398, 7.022, 22.24], [5.895, 8.279, 23.821], [2.396, 9.75, 22.434], [4.77, 6.042, 15.019], [4.886, 7.462, 14.761], [7.035, 9.405, 16.99], [2.242, 6.712, 13.728], [0.522, 5.98, 16.392], [8.091, 9.674, 14.715], [-0.017, 7.205, 17.118], [7.667, 1.147, 16.174], [10.295, 1.316, 15.535], [0.811, 10.066, 16.914], [4.122, 5.201, 13.74], [1.88, 4.415, 14.597], [1.196, 7.824, 17.944], [3.831, 0.511, 17.027], [4.349, 1.335, 15.579], [6.436, 3.879, 15.709], [7.743, 4.319, 19.695], [2.155, 4.724, 12.149], [9.485, 6.739, 18.211], [7.122, 10.264, 15.728], [2.561, 5.242, 13.552], [0.825, 9.767, 18.84], [5.75, 0.023, 15.066], [3.99, 3.131, 19.557], [7.947, 3.737, 15.636], [5.629, 2.843, 14.946], [5.933, 3.903, 17.13], [6.177, 5.308, 15.059]]}, "notes_on_the_results": {"note": "This is one small cell. Its step scatters from cell to cell by 0.6 to 1.2 V, depending on the layer, so only the mean of many is a prediction. A state's shares are as the DFT code divides it among the atoms, and another division would give other shares. In 30 of the 114 cells in the mean, cutting 3 bonds or fewer would part the two films. The other 84 have a mean shift of −0.62 ± 0.10 V."}, "run_times": ["melt and quench of 2 cells with the learned potential PET-MAD, 64 runs (172 atoms): 2,128 to 6,033 s each on 4 vCPUs (AMD EPYC, Intel Xeon).", "r²SCAN relaxation, 127 runs (172 atoms): 105 to 955 s each on 16 vCPUs (AMD EPYC, Intel Xeon).", "HSE06 single point, 3 runs (172 atoms): 422 to 523 s each on 16 vCPUs (AMD EPYC, Intel Xeon)."]}